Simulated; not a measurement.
{"subject": "Diffusion of one Hf adatom on TiN(111), with a full layer of F in the places of the next N", "series": ["Adatoms on TiN(111), with a full layer of F in the places of the next N, in which the adatom changes"], "substrate": "The cell has Ti₄₈F₁₂N₃₆O₁₂ and one adatom, in 10.35 × 10.35 Å at 120°, and is 24.9 Å high. The slab was cut from the bulk crystal, with 7 atomic layers, of which 4 are Ti. The lowest 3 are held at the bulk's places. A held layer of O covers its back. Its lattice constants are r²SCAN+rVV10's. The full, ordered layer is an idealised ending. The clean slab was relaxed in each semilocal method, also from one random shake, which found nothing lower by over 0.02 eV.", "method": {"r²SCAN+rVV10": "Plane-wave PAW in the DFT code, with a cutoff of 570 eV (the middle of a smooth one), 3 × 3 k-points centred on Γ, Gaussian smearing of 0.15 eV extrapolated to zero, and a dipole correction. Spin is collinear, with a free moment. Each site and saddle is converged to 0.03 eV/Å on DFT's own forces, and each saddle's DFT curvature along its path is negative or nearly zero, unless a doubt says otherwise. Forces had an SCF tolerance of 1e-6 eV an atom, which is looser than the default. Each energy had the default, and the program's search for lower electronic states.", "rev-vdW-DF2": "Converged in the same way in the same cell, with a cutoff of 510 eV. Its points began at r²SCAN+rVV10's, and it had no search of its own for other sites or paths.", "RPBE": "Converged in the same way in the same cell, with a cutoff of 510 eV. Its points began at r²SCAN+rVV10's, and it had no search of its own for other sites or paths.", "search": "The learned potential PET-MAD-S v1.6.0, corrected to this case's 6 r²SCAN+rVV10 points, proposed the structures. From 6 unlike places it found 0 sites and traced 0 paths between sites. Exchange with the surface's atoms isn't covered. Every energy here is DFT's, but which sites a saddle joins, and the stability of each point in other directions, rest on that corrected potential. Two uncorrected potentials also relaxed starts on and between the surface's caps, and gave no new low site.", "left_out": "The energies have no zero-point or thermal part, and no spin–orbit coupling. The cell is neutral, and the surface has no defects but those named."}, "known_errors": ["Against 87 measured barriers on flat faces, mostly of metals, r²SCAN+rVV10's median error is 26% (0.08 eV), more often too high than too low, which misses our mark of 20%. Between cases that share an adatom or a substrate and differ by over 0.1 eV, it has the right order in 169 of 186 pairs, with a mean error of 47% of the mean difference. The measurements have errors too, and those of different laboratories sometimes differ severalfold. Only 9 of them aren't on metals (Ge(001), Si(001), TiO2(110), graphene), and there the median error is 31% (0.09 eV), or 26% in PBEsol.", "Against 26 measured adsorption energies of metal atoms, nearly all on metals, r²SCAN+rVV10's median error is 26% (0.53 eV; always guessing the measured median gives 15%), and it binds too strongly in 21. That misses our mark of 10%.", "A harder search from other starts, begun on another potential, was made for 19 random cases of this sort (4 slower ones, on the less symmetric faces above all, had not ended, and may do worse). It changed 1 of 18 barriers by over 0.03 eV (+0.12 eV), and 3 more had a value in only one of the searches. Rearranged structures are only met by chance, and it met one over 0.1 eV below the usual search's lowest in 4 of those cases. In one its lowest site was 0.1 eV (3%) lower.", "Thicker or wider slabs of this sort weren't tried with an adatom."], "meanings": "An adsorption energy is from the clean slab and the free atom, and is negative where the atom binds. A barrier for hopping is the highest saddle on the lowest route that was found from the adatom's lowest site to a copy of it, less that site's energy. A structure counts as rearranged, and not as a site, if an atom of the slab has left its place, or if the adatom lies over 2 Å below where it would touch the slab from above (by covalent radii). The capping F isn't counted in that height, so a site may lie between the caps or under them. At a site no such F has come off the slab.", "energies_eV": {"adsorption energy in the rearranged structure": {"r²SCAN+rVV10": -4.223, "rev-vdW-DF2": -4.195, "RPBE": -4.652}}, "not_found": ["r²SCAN+rVV10 has no barrier for hopping in the easiest direction, as the starts that were followed sank or reacted on the learned potential. That is no proof that DFT has no site on the surface."], "agreement_between_methods": ["They agree on the sign of each energy that more than one of them gives."], "sites_and_saddles_in_r²SCAN+rVV10": {"rearranged structure": {"nearest_neighbours_A": "2 F at 1.89, 1 F at 1.95, 1 Ti at 3.05, 1 Ti at 3.08, 1 Ti at 3.12", "height_over_the_clean_slab's_outermost_atom_A": 1.41, "most_displaced_atom_of_the_slab": "F, by 2.90 Å, with its neighbours 1 Hf at 1.89 Å", "adatom's_Bader_charge_e": 1.78, "adatom's_Hirshfeld_moment_muB": 0.0, "change_in_the_work_function_eV": 0.21, "atoms_around_the_adatom_A": "Hf 0.00 0.00 0.00; F -1.06 1.31 0.85; F 1.70 -0.19 0.81; F -0.92 -1.70 -0.19; Ti -0.96 1.15 -2.65; Ti 1.53 -0.28 -2.65; Ti -0.95 -1.72 -2.43; F -1.88 2.70 -1.44; F 3.33 -0.31 -1.44; N -0.15 -0.31 -3.78; Ti 1.57 2.66 -2.63; F -1.94 -3.42 -1.47"}}, "clean_surface": {"work_function_eV": {"r²SCAN+rVV10": 4.28, "rev-vdW-DF2": 4.67, "RPBE": 4.54}, "top_layer's_d_band_centre_from_the_Fermi_level_eV": {"r²SCAN+rVV10": {"Ti": 0.63}}}, "free_atom": {"moment_muB": {"r²SCAN+rVV10": 2.0, "rev-vdW-DF2": 2.0, "RPBE": 2.0}}, "run_times": ["r²SCAN+rVV10 relaxation of a clean slab (108 atoms): 615 s on 16 vCPUs (AMD EPYC).", "search for sites and paths on the learned potential PET-MAD-S v1.6.0 (109 atoms): 152 s on 8 vCPUs (AMD EPYC).", "r²SCAN+rVV10 single points that steer the search in the DFT code (109 atoms): 181 s on 16 vCPUs (AMD EPYC).", "search for sites and paths on the learned potential PET-MAD-S v1.6.0, corrected to the DFT points so far, 3 runs (109 atoms): 49 to 149 s each on 8 vCPUs (AMD EPYC, Intel Xeon).", "r²SCAN+rVV10 single points that steer the search in the DFT code (109 atoms): 17 s on one H100.", "r²SCAN+rVV10 points that settle a minimum, and its search for lower states, in the DFT code (109 atoms): 92 s on one H100.", "search for sites between the caps, on the learned potential PET-MAD-S v1.6.0 (109 atoms): 95 s on 16 vCPUs (AMD EPYC).", "search for sites between the caps, on the learned potential PET-OMAD-S v1.0.0 (109 atoms): 86 s on 16 vCPUs (AMD EPYC).", "r²SCAN+rVV10 single point of a clean slab, with the search for lower states, in the DFT code (108 atoms): 613 s on 16 vCPUs (AMD EPYC).", "r²SCAN+rVV10 states of a free atom in the DFT code (1 atoms): 61 s on 8 vCPUs (AMD EPYC).", "rev-vdW-DF2 relaxation of a clean slab, 2 runs (108 atoms): 41 to 285 s each on 16 vCPUs (AMD EPYC).", "rev-vdW-DF2 single point of a clean slab, with the search for lower states, in the DFT code (108 atoms): 246 s on 16 vCPUs (AMD EPYC).", "rev-vdW-DF2 states of a free atom in the DFT code (1 atoms): 42 s on 8 vCPUs (AMD EPYC).", "rev-vdW-DF2 points that settle a minimum, and its search for lower states, in the DFT code (109 atoms): 76 s on one H100.", "RPBE relaxation of a clean slab, 2 runs (108 atoms): 29 to 284 s each on 16 vCPUs (AMD EPYC).", "RPBE single point of a clean slab, with the search for lower states, in the DFT code (108 atoms): 239 s on 16 vCPUs (AMD EPYC).", "RPBE states of a free atom in the DFT code (1 atoms): 24 s on 8 vCPUs (AMD EPYC).", "RPBE points that settle a minimum, and its search for lower states, in the DFT code (109 atoms): 80 s on one H100."]}